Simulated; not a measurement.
{"series": "added X (1.6 per nm², or 1/4 for each (1×1) cell of the unreconstructed face), on bare Si₀.₅Ge₀.₅(100), with buckled dimers (p(2×2))", "what_changes": "the halogen X", "about": "These values are gathered from the members' own records, and the series may have further members that aren't given here. A pair of members is compared in the methods that have both. The methods disagree on it if two put it in opposite orders, each by more than any stated margin, and it's otherwise too close to tell if one is within that margin. Signs are counted likewise. A percentage is null where the mean size is within the margin. Agreement between methods doesn't show that they're right.", "quantities": [{"quantity": "the mean energy of 1/2 X₂(g) → X(surface), in eV", "methods_and_checks": ["r²SCAN+rVV10, on the lowest structures that a search on learned potentials and DFT's relaxations found. A mean or a change counts from the starting surface. RPBE, rev-vdW-DF2 and HSE06 are single points on the r²SCAN+rVV10 structures and lattice, and of those only rev-vdW-DF2 has dispersion. The cell keeps the untreated lattice, so a modified layer can be strained. Energies have no zero-point, thermal or spin–orbit terms, and none is a barrier. Against measurements, r²SCAN+rVV10 overbound atoms on metals by a mean 12% of their bonds (28% for halogens), where RPBE erred by 5%, and its shifts of levels were off by 38%. Both missed our marks. No binding energy was checked on a semiconductor."], "members": [{"member": "F", "note": "The added atoms lie on the surface, and break none of its back bonds.", "r²SCAN+rVV10": -4.62, "RPBE": -4.11, "rev-vdW-DF2": -4.33, "HSE06": -4.51}, {"member": "Cl", "note": "The added atoms lie on the surface, and break none of its back bonds.", "r²SCAN+rVV10": -2.57, "RPBE": -2.1, "rev-vdW-DF2": -2.33, "HSE06": -2.38}, {"member": "Br", "note": "The added atoms lie on the surface, and break none of its back bonds.", "r²SCAN+rVV10": -2.21, "RPBE": -1.73, "rev-vdW-DF2": -1.99, "HSE06": -2.01}], "agreement": {"margin": 0.03, "all methods": {"on_each_member's_sign": {"agree": 3, "disagree": 0}, "on_each_pair's_order": {"agree": 3, "disagree": 0}}, "RPBE against r²SCAN+rVV10": {"on_each_member's_sign": {"agree": 3, "disagree": 0}, "on_each_pair's_order": {"agree": 3, "disagree": 0}, "mean_difference": 0.487, "mean_absolute_difference_as_percent_of_the_mean_size": 15.5, "mean_absolute_difference_in_changes_between_members_as_percent_of_their_mean_size": 1.7}, "rev-vdW-DF2 against r²SCAN+rVV10": {"on_each_member's_sign": {"agree": 3, "disagree": 0}, "on_each_pair's_order": {"agree": 3, "disagree": 0}, "mean_difference": 0.25, "mean_absolute_difference_as_percent_of_the_mean_size": 8.0, "mean_absolute_difference_in_changes_between_members_as_percent_of_their_mean_size": 2.9}, "HSE06 against r²SCAN+rVV10": {"on_each_member's_sign": {"agree": 3, "disagree": 0}, "on_each_pair's_order": {"agree": 3, "disagree": 0}, "mean_difference": 0.167, "mean_absolute_difference_as_percent_of_the_mean_size": 5.3, "mean_absolute_difference_in_changes_between_members_as_percent_of_their_mean_size": 3.7}}}, {"quantity": "the rise of the vacuum level over the slab's inside, in eV", "methods_and_checks": ["r²SCAN+rVV10, on the lowest structures that a search on learned potentials and DFT's relaxations found. A mean or a change counts from the starting surface. RPBE, rev-vdW-DF2 and HSE06 are single points on the r²SCAN+rVV10 structures and lattice, and of those only rev-vdW-DF2 has dispersion. The cell keeps the untreated lattice, so a modified layer can be strained. Energies have no zero-point, thermal or spin–orbit terms, and none is a barrier. Against measurements, r²SCAN+rVV10 overbound atoms on metals by a mean 12% of their bonds (28% for halogens), where RPBE erred by 5%, and its shifts of levels were off by 38%. Both missed our marks. No binding energy was checked on a semiconductor."], "members": [{"member": "F", "r²SCAN+rVV10": 0.35, "RPBE": 0.34, "rev-vdW-DF2": 0.36, "HSE06": 0.38}, {"member": "Cl", "r²SCAN+rVV10": 0.35, "RPBE": 0.36, "rev-vdW-DF2": 0.37, "HSE06": 0.4}, {"member": "Br", "r²SCAN+rVV10": 0.34, "RPBE": 0.34, "rev-vdW-DF2": 0.35, "HSE06": 0.38}], "agreement": {"margin": 0.03, "all methods": {"on_each_member's_sign": {"agree": 3, "disagree": 0}, "on_each_pair's_order": {"agree": 0, "disagree": 0, "too_close_to_tell": 3}}, "RPBE against r²SCAN+rVV10": {"on_each_member's_sign": {"agree": 3, "disagree": 0}, "on_each_pair's_order": {"agree": 0, "disagree": 0, "too_close_to_tell": 3}, "mean_difference": 0.0, "mean_absolute_difference_as_percent_of_the_mean_size": 1.9, "mean_absolute_difference_in_changes_between_members_as_percent_of_their_mean_size": null}, "rev-vdW-DF2 against r²SCAN+rVV10": {"on_each_member's_sign": {"agree": 3, "disagree": 0}, "on_each_pair's_order": {"agree": 0, "disagree": 0, "too_close_to_tell": 3}, "mean_difference": 0.0133, "mean_absolute_difference_as_percent_of_the_mean_size": 3.8, "mean_absolute_difference_in_changes_between_members_as_percent_of_their_mean_size": null}, "HSE06 against r²SCAN+rVV10": {"on_each_member's_sign": {"agree": 3, "disagree": 0}, "on_each_pair's_order": {"agree": 0, "disagree": 0, "too_close_to_tell": 3}, "mean_difference": 0.04, "mean_absolute_difference_as_percent_of_the_mean_size": 11.5, "mean_absolute_difference_in_changes_between_members_as_percent_of_their_mean_size": null}}}, {"quantity": "the energy to take off SiX(g), in eV", "methods_and_checks": ["r²SCAN+rVV10. Each value is one local removal from the lowest structure that a search found, with ligands from within 5 Å. What stays behind was only relaxed, so a value is an upper bound, and can jump by several eV between members with the atom that was within reach and how well its hole heals. All the methods share those structures, so their agreement doesn't make such a jump a trend in etching. None has been checked against a measurement. RPBE, rev-vdW-DF2 and HSE06 are single points on the r²SCAN+rVV10 structures and lattice, and of those only rev-vdW-DF2 has dispersion. The cell keeps the untreated lattice, so a modified layer can be strained. Energies have no zero-point, thermal or spin–orbit terms, and none is a barrier."], "members": [{"member": "F", "note": "Bonds cut: 3 Ge–Si. It had 1 of its 1 ligand already.", "r²SCAN+rVV10": 4.97, "RPBE": 3.93, "rev-vdW-DF2": 4.35, "HSE06": 4.71}, {"member": "Cl", "note": "Bonds cut: 2 Ge–Si and 1 Si–Si. It had 1 of its 1 ligand already.", "r²SCAN+rVV10": 5.04, "RPBE": 3.94, "rev-vdW-DF2": 4.49, "HSE06": 4.77}, {"member": "Br", "note": "Bonds cut: 2 Ge–Si and 1 Si–Si. It had 1 of its 1 ligand already.", "r²SCAN+rVV10": 5.07, "RPBE": 3.94, "rev-vdW-DF2": 4.52, "HSE06": 4.77}], "agreement": {"margin": 0.03, "all methods": {"on_each_member's_sign": {"agree": 3, "disagree": 0}, "on_each_pair's_order": {"agree": 0, "disagree": 0, "too_close_to_tell": 3}}, "RPBE against r²SCAN+rVV10": {"on_each_member's_sign": {"agree": 3, "disagree": 0}, "on_each_pair's_order": {"agree": 0, "disagree": 0, "too_close_to_tell": 3}, "mean_difference": -1.09, "mean_absolute_difference_as_percent_of_the_mean_size": 21.7, "mean_absolute_difference_in_changes_between_members_as_percent_of_their_mean_size": 90.0}, "rev-vdW-DF2 against r²SCAN+rVV10": {"on_each_member's_sign": {"agree": 3, "disagree": 0}, "on_each_pair's_order": {"agree": 2, "disagree": 0, "too_close_to_tell": 1}, "mean_difference": -0.573, "mean_absolute_difference_as_percent_of_the_mean_size": 11.4, "mean_absolute_difference_in_changes_between_members_as_percent_of_their_mean_size": 70.0}, "HSE06 against r²SCAN+rVV10": {"on_each_member's_sign": {"agree": 3, "disagree": 0}, "on_each_pair's_order": {"agree": 2, "disagree": 0, "too_close_to_tell": 1}, "mean_difference": -0.277, "mean_absolute_difference_as_percent_of_the_mean_size": 5.5, "mean_absolute_difference_in_changes_between_members_as_percent_of_their_mean_size": 40.0}}}]}